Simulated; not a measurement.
{"formula": "BiGaO3", "space_group": "P4mm", "property": "Pockels effect", "method": {"name": "r²SCAN perturbation theory for χ⁽²⁾, the Raman tensors, the Born charges and the vibrations at Γ, in a clamped cell at 0 K and at low optical frequency", "program": "The DFT code, with our own scripts for combining those by Veithen, Gonze and Ghosez's formula", "known_error": "In our tests of χ⁽²⁾, from which the electrons' part follows, on 17 crystals with gaps over 1.5 eV in r²SCAN, a main entry was typically 15% from the one measured with infrared light and at worst 3 times it, in NaNO₂, and small entries were far rougher."}, "notes": ["The electrons' response keeps r²SCAN's own gap, which is about 2.5 eV on its k-mesh, though a mesh can miss the band edges. The electrons' part of r doesn't rest on the vibrations, and is given for its own best directions.", "Where a cation has a lone pair, as Pb, Bi and Sn can, r²SCAN can greatly overstate the polar distortion, as it did in PbTiO₃ and Sn₂P₂S₆.", "The tests that give the known error had no compound of Bi.", "The values leave out spin–orbit coupling.", "The remaining notes are on the crystal's structure and ground state.", "With spin–orbit coupling a gap in r²SCAN is usually too narrow, so it needn't be nearer the real one than the gap without."], "caution": "The crystal's structure or ground state is in some doubt; see the notes after the results.", "values": {"largest_r_pm_per_V": null, "largest_n3r_pm_per_V": null, "largest_n3r_over_the_permittivity_along_the_field_pm_per_V": null, "largest_electrons_part_pm_per_V": 1.06, "refractive_indices_for_light_polarised": {"across c": 2.393, "along c": 2.132}}, "structure": {"cell": {"a": 3.675, "c": 4.746}, "sites": [["Bi", "1a", 0, 0, 0], ["Ga", "1b", 0.5, 0.5, 0.4394], ["O", "1b", 0.5, 0.5, 0.8218], ["O", "2c", 0.5, 0, 0.2947]], "relaxed_in": "r²SCAN", "starting_structure": "a calculated one from the Open Quantum Materials Database"}, "ground_state": {"method": "r²SCAN", "program": "dft", "energy_above_hull_meV_per_atom": 35, "magnetic_order": "none"}, "notes_on_the_results": {"notes": ["No r is given. A vibration at Γ is imaginary, at 45i cm⁻¹, so in r²SCAN the crystal would distort, unless zero-point motion or heat holds it. The ions' response is given only at a minimum. That vibration's kinetic energy is 52% O, 30% Bi and 17% Ga. Moving the atoms along the vibration at 45i cm⁻¹ would lower the space group to Cm or Pm, or further, depending on how its components are combined.", "The remaining notes are on the crystal's structure and ground state.", "Another structure of this formula, a measured one (COD 4002370) in space group Pcca, lies 19 meV per atom below the crystal.", "Without spin–orbit coupling, a wide gap in r²SCAN of an oxide of Bi is typically within about 10% of the measured edge of absorption."]}, "run_times": {"this_property": ["r²SCAN DFPT Raman tensors and χ⁽²⁾ with their ground state (5 atoms, 100 k-points, 294-point k-mesh for the density and further k-points of its own for the field's response): 27 s on 16 vCPUs (AMD EPYC).", "r²SCAN DFPT Γ-point phonons, permittivity and Born charges with their ground state (5 atoms, 150 k-points, further k-points of its own for the field's response): 31 s on 4 vCPUs (AMD EPYC).", "Together these used 9.3 vCPU-minutes."]}}